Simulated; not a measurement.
{"formula": "YMg5Pt2", "space_group": "Immm", "property": "plasma frequency and Fermi velocity", "method": {"name": "r²SCAN", "program": "The DFT code and BoltzTraP2 26.3.1", "known_error": "In our tests on 28 metals, its plasma frequencies missed the measured ones by 13% in the median and were mostly too high, most of all in the magnets Fe and FeSn, at 1.7 and 2.6 times the measured."}, "notes": ["BoltzTraP2 interpolated the bands from 578 irreducible k-points. The sums over the Fermi surface are at 300 K, without spin–orbit coupling. The plasma frequency is Drude's, unscreened. All electrons are taken to have one mean free path λ, which isn't calculated. Correlations that make electrons heavier are left out."], "structure": {"cell": {"a": 4.139, "b": 8.274, "c": 9.728}, "sites": [["Y", "2a", 0, 0, 0], ["Mg", "2d", 0.5, 0, 0.5], ["Mg", "8l", 0, 0.1827, 0.3355], ["Pt", "4j", 0.5, 0, 0.2245]], "relaxed_in": "r²SCAN", "starting_structure": "a calculated one from the Alexandria database"}, "values": {"plasma_frequency_eV": 5.04, "rms_fermi_velocity_1e5_m_per_s": 6.6, "resistivity_times_mean_free_path_1e-16_ohm_m2": 13.8, "lowest_plasma_frequency_eV": 4.68, "highest_plasma_frequency_eV": 5.38, "resistivity_times_mean_free_path_along_best_axis_1e-16_ohm_m2": 11.4, "resistivity_times_mean_free_path_along_worst_axis_1e-16_ohm_m2": 17.0}, "ground_state": {"method": "r²SCAN", "program": "dft", "energy_above_hull_meV_per_atom": 49, "magnetic_order": "none"}, "notes_on_the_results": {"notes": ["The plasma frequency is 5.38 eV along a, 5.01 along c and 4.68 along b, with a root mean square of 5.04. On their own k-mesh, these sums have 0.46 states per eV and atom at the Fermi level.", "The resistivity times λ is 11.4 × 10⁻¹⁶ Ω m² along a, 14.0 along c and 17.0 along b, with a harmonic mean of 13.8."]}, "run_times": {"this_property": ["r²SCAN single point with band energies (8 atoms, 288 k-points, bands at 98 k-points): 17 s on 4 vCPUs (AMD EPYC).", "r²SCAN single point with band energies, 4 runs (8 atoms, 288 k-points): from 9 s (bands at 218 k-points) to 13 s (bands at 320 k-points) on 16 vCPUs (AMD EPYC), summing to 46 s.", "BoltzTraP2, band interpolation and Boltzmann transport, 3 runs (8 atoms, 6 bands): from 6 s (98 irreducible k-points) to 8 s (578 irreducible k-points) on 4 vCPUs (AMD EPYC), summing to 22 s.", "Together these used 15 vCPU-minutes."]}}